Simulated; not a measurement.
{"formula": "SrAu4Al2", "space_group": "I4/mmm", "property": "plasma frequency and Fermi velocity", "method": {"name": "r²SCAN", "program": "The DFT code and BoltzTraP2 26.3.1", "known_error": "In our tests on 28 metals, its plasma frequencies missed the measured ones by 13% in the median and were mostly too high, most of all in the magnets Fe and FeSn, at 1.7 and 2.6 times the measured."}, "notes": ["BoltzTraP2 interpolated the bands from 943 irreducible k-points. The sums over the Fermi surface are at 300 K, without spin–orbit coupling. The plasma frequency is Drude's, unscreened. All electrons are taken to have one mean free path λ, which isn't calculated. Correlations that make electrons heavier are left out."], "values": {"plasma_frequency_eV": 5.47, "rms_fermi_velocity_1e5_m_per_s": 8.44, "resistivity_times_mean_free_path_1e-16_ohm_m2": 14.6, "lowest_plasma_frequency_eV": 4.9, "highest_plasma_frequency_eV": 5.73, "resistivity_times_mean_free_path_along_best_axis_1e-16_ohm_m2": 13.0, "resistivity_times_mean_free_path_along_worst_axis_1e-16_ohm_m2": 19.3}, "structure": {"cell": {"a": 6.971, "c": 5.487}, "sites": [["Sr", "2a", 0, 0, 0], ["Au", "8h", 0.3, 0.3, 0], ["Al", "4d", 0, 0.5, 0.25]], "relaxed_in": "r²SCAN", "starting_structure": "a calculated one from the Alexandria database"}, "ground_state": {"method": "r²SCAN", "program": "dft", "energy_above_hull_meV_per_atom": 67, "magnetic_order": "none"}, "notes_on_the_results": {"notes": ["The plasma frequency is 5.73 eV in the ab plane and 4.90 along c, with a root mean square of 5.47. On their own k-mesh, these sums have 0.31 states per eV and atom at the Fermi level.", "The resistivity times λ is 13.0 × 10⁻¹⁶ Ω m² in the ab plane and 19.3 along c, with a harmonic mean of 14.6."]}, "run_times": {"this_property": ["r²SCAN single point with band energies, 2 runs (7 atoms, 7×7×7 k-mesh): 21 s (bands at 75 k-points) and 28 s (bands at 150 k-points) on 4 vCPUs (Intel Xeon).", "r²SCAN single point with band energies, 5 runs (7 atoms, 7×7×7 k-mesh): from 7 s to 14 s (both of those: bands at 320 k-points) on 16 vCPUs, summing to 48 s.", "BoltzTraP2, band interpolation and Boltzmann transport, 4 runs (7 atoms): from 9 s (3 bands, 75 irreducible k-points) to 15 s (4 bands, 943 irreducible k-points) on 4 vCPUs (Intel Xeon), summing to 45 s.", "Together these used 19 vCPU-minutes."]}}